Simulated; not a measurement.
{"reaction": "Ti(NMe2)4 → Ti(NMe2)3 + NMe2", "what": "Loss of NMe2 from tetrakis(dimethylamido)titanium (TDMAT) as a radical, in the gas", "ligands": {"NMe2": "dimethylamido"}, "about": "Each species is calculated as one uncharged molecule in vacuum, in its lowest form found, whatever its form in a real solid, liquid or vapour. Molecules are chosen to fill series, and some have never been made.", "series": ["Loss of NMe2 from M(NMe2)4 as a radical, in the gas", "Loss of X from Ti(NMe2)3X as a radical, in the gas", "Loss of X from TiX4 as a radical, in the gas", "Loss of NMe2 from Ti(NMe2)3Z as a radical, in the gas", "Loss of NMe2 from Ti(NMe2)Z3 as a radical, in the gas", "Loss of NMe2 from Ti(NMe2)ₙ(OH)₄₋ₙ as a radical, in the gas", "Loss of NMe2 from Ti(NMe2)ₙ(OMe)₄₋ₙ as a radical, in the gas", "Loss of NMe2 from Ti(NMe2)ₙ(NH2)₄₋ₙ as a radical, in the gas", "Loss of NMe2 from Ti(NMe2)ₙ(OiPr)₄₋ₙ as a radical, in the gas", "Loss of NMe2 from Ti(NMe2)ₙCl₄₋ₙ as a radical, in the gas", "Loss of NMe2 from Ti(NMe2)ₙCp₄₋ₙ as a radical, in the gas", "Loss of NMe2 from Ti(NMe2)ₙ as a radical, in the gas"], "method": {"program": "The DFT code, in Gaussian basis sets, with all electrons and scalar relativity (X2C).", "structures": "Shapes, conformers and spins were searched with the learned potential OrbMol-v2. The lowest few of each spin were then relaxed in PBE0-D3(BJ), which also gave the harmonic vibrations. That used x2c-TZVPPall on C and H, and the energies' basis on other atoms.", "energies": "Single points on those structures, each with a search for lower electronic states, in x2c-TZVPPall (quadruple zeta from K on) with added diffuse functions, and with no counterpoise correction. Open shells are unrestricted, and so is a singlet where that lowers it. Each species has the spin that is lowest in ωB97M-V, which is the main method. ωB97M(2) is a double hybrid. Its second-order term can fail badly for a partly filled d shell, above all in the first row.", "CCSD(T)": "On restricted Hartree–Fock orbitals, in x2c-TZVPPall, plus MP2's change on going to x2c-QZVPPall with added diffuse functions. Hf to Hg instead have cc-pwCVTZ-PP and cc-pwCVQZ-PP, with core potentials. The valence is correlated, with any shells just under it, and the rest is frozen. It isn't extrapolated to a complete basis.", "thermal_terms": "An ideal gas at 1 bar, of rigid rotors with PBE0-D3(BJ)'s unscaled harmonic vibrations. The entropy of modes under about 100 cm⁻¹ is damped by Grimme's formula. Only one conformer counts, so entropies and free energies of floppy molecules are rough. All the methods share these terms, and the spin–orbit shift.", "charges_and_bond_orders": "Intrinsic charges and spin populations come from the DFT code's own form of intrinsic atomic orbitals, and bond orders are Wiberg–Mayer indices in similar orbitals.", "spin_orbit_coupling": "Only degenerate radicals' first-order lowering is counted, from their PBE0 orbitals, or for a free atom from the DFT code's built-in PBE atom."}, "check_against_measurements": "This reaction counts as unchecked, as the check had too few cases like it. On 30 measured transition metals' bond enthalpies (nearly all to F, Cl or methyl, and none of them to Zr or Hf), ωB97M-V is off by a mean of 18 kJ/mol (4.8%), and passes the marks that were set beforehand.", "check_of_the_search": "Of 139 random reactions that were searched again, with 2.5 times the effort and other random starts, 0 of 263 species and 2 of 32 saddles came out over 4 kJ/mol lower. The largest fall in a barrier was 41 kJ/mol (13%). The reaction enthalpies moved by a mean of 0.1 kJ/mol (0.04%). That leaves out 1 whose repeat hadn't ended.", "doubts": ["Some of these results are doubtful; see the notes after them."], "products_less_reactants": {"enthalpy_at_298_K_kJ_per_mol": {"ωB97M-V": 316.8, "PBE0-D3(BJ)": 316.2, "r²SCAN-D4": 323.8, "ωB97M(2)": 342.7, "CCSD(T)": 350.7}, "agreement": "The 5 values agree on its sign. They span 35 kJ/mol, or 11% of ωB97M-V's.", "its_parts_kJ_per_mol": {"ωB97M-V electronic energy": 327.1, "spin–orbit shift": 0.0, "PBE0-D3(BJ) zero-point energy": -11.8, "heating to 298 K": 1.5}, "PBE0-D3(BJ)_entropy_at_298_K_J_per_mol_K": 190, "ωB97M-V_Gibbs_energy_at_1_bar_kJ_per_mol": {"298 K": 260, "500 K": 221, "700 K": 182}, "D3(BJ)_dispersion's_part_of_PBE0's_value_kJ_per_mol": 25.1}, "the_broken_bond_in_PBE0-D3(BJ)": {"ligand": "NMe2", "distances_Å": {"Ti–N": 1.903}, "bond_order": 0.95, "relaxed_force_constant_N_per_m": 297, "ligand's_intrinsic_charge_e": -0.33, "ligand's_Bader_charge_e": -0.53, "electronic_energy_to_part_the_unrelaxed_fragments_kJ_per_mol": 358, "their_relaxation_afterwards_kJ_per_mol": {"the rest": -30, "the ligand": -1}}, "ceilings_on_the_rate": {"method": "A rough ceiling, as no path was searched: the equilibrium constant, times the rate at which the two products would rejoin if every collision of hard spheres 5 Å across did so, and at most kT/h. A barrier to rejoining, a change of spin or the need to line up makes the real rate lower, perhaps by powers of ten. It's the forward rate alone, in the high-pressure limit, so a small molecule at a reactor's pressure can be far slower, and a surface far faster. The rates aren't checked against measurements, and an error of 10 kJ/mol changes one 8-fold at 300 °C. The methods share their entropies, whose error can be tenfold too, and isn't in the spread.", "200 °C": {"log10_of_the_rate_per_s": {"ωB97M-V": -15.1, "PBE0-D3(BJ)": -15.1, "r²SCAN-D4": -15.9, "ωB97M(2)": -18.0, "CCSD(T)": -18.9}, "spread_across_methods_in_powers_of_ten": 3.8, "in_ωB97M-V": {"set_by": "the products' parting", "ΔH_kJ_per_mol": 315, "log10_of_the_prefactor_of_exp(−ΔH/RT)_per_s": 19.7}}, "300 °C": {"log10_of_the_rate_per_s": {"ωB97M-V": -9.0, "PBE0-D3(BJ)": -9.0, "r²SCAN-D4": -9.7, "ωB97M(2)": -11.4, "CCSD(T)": -12.1}, "spread_across_methods_in_powers_of_ten": 3.1, "in_ωB97M-V": {"set_by": "the products' parting", "ΔH_kJ_per_mol": 314, "log10_of_the_prefactor_of_exp(−ΔH/RT)_per_s": 19.6}}, "400 °C": {"log10_of_the_rate_per_s": {"ωB97M-V": -4.8, "PBE0-D3(BJ)": -4.7, "r²SCAN-D4": -5.3, "ωB97M(2)": -6.8, "CCSD(T)": -7.4}, "spread_across_methods_in_powers_of_ten": 2.7, "in_ωB97M-V": {"set_by": "the products' parting", "ΔH_kJ_per_mol": 313, "log10_of_the_prefactor_of_exp(−ΔH/RT)_per_s": 19.5}}}, "species": [{"species": "Ti(NMe2)4", "name": "tetrakis(dimethylamido)titanium (TDMAT)", "formula": "C8H24N4Ti", "spin": "singlet", "starts_relaxed": {"by the learned potential": 32, "by DFT, until clearly higher": 1}, "in_PBE0-D3(BJ)": {"bonds_to_the_centre": [{"ligand": "NMe2", "count": 4, "distances_Å": {"Ti–N": 1.903}, "bond_order": 0.95, "relaxed_force_constant_N_per_m": 297, "ligand's_intrinsic_charge_e": -0.33}], "angles_degrees": {"N–Ti–N": [109, 110]}, "centre's_charge_e": {"intrinsic": 1.33, "Bader": 2.12}, "dipole_moment_D": 0.01, "highest_filled_level_eV": -5.78, "orbital_gap_eV": 5.34, "zero_point_energy_kJ_per_mol": 855.4, "entropy_at_298_K_J_per_mol_K": 607, "strongest_harmonic_infrared_bands_[cm⁻¹,km/mol]": [[601, 274], [993, 619], [1292, 217], [2964, 1028], [2997, 401]], "atoms_Å": "Ti 0.000 0.000 0.000; C -1.361 -0.550 -2.479; N -1.520 -0.034 -1.143; C -2.874 0.354 -0.856; H -2.006 -1.423 -2.659; H -1.615 0.203 -3.240; H -0.328 -0.861 -2.655; H -3.223 1.143 -1.538; H -2.958 0.728 0.165; H -3.569 -0.493 -0.962; C 0.162 -2.879 -0.083; N 0.926 -1.658 -0.118; C 2.335 -1.890 -0.283; H 0.453 -3.517 0.764; H -0.906 -2.666 0.014; H 0.300 -3.472 -0.999; H 2.879 -0.946 -0.318; H 2.549 -2.435 -1.215; H 2.746 -2.490 0.542; C 1.137 2.187 -1.745; N 1.159 1.412 -0.535; C 2.191 1.835 0.377; H 0.338 1.847 -2.404; H 2.087 2.108 -2.294; H 0.972 3.255 -1.540; H 2.161 1.245 1.298; H 3.194 1.717 -0.060; H 2.080 2.893 0.657; C -0.596 -0.659 2.886; N -0.565 0.277 1.796; C -0.994 1.596 2.184; H -0.255 -1.642 2.559; H 0.053 -0.338 3.715; H -1.610 -0.770 3.296; H -0.932 2.290 1.341; H -2.036 1.597 2.539; H -0.374 2.004 2.996"}}, {"species": "Ti(NMe2)3", "name": "tris(dimethylamido)titanium", "formula": "C6H18N3Ti", "spin": "doublet", "⟨S²⟩_in_ωB97M-V": 0.754, "starts_relaxed": {"by the learned potential": 32, "by DFT, until clearly higher": 1}, "in_PBE0-D3(BJ)": {"bonds_to_the_centre": [{"ligand": "NMe2", "count": 3, "distances_Å": {"Ti–N": 1.912}, "bond_order": 0.94, "relaxed_force_constant_N_per_m": 294, "ligand's_intrinsic_charge_e": -0.37}], "angles_degrees": {"N–Ti–N": [120]}, "centre's_charge_e": {"intrinsic": 1.12, "Bader": 1.73}, "centre's_intrinsic_spin_population": 1.11, "dipole_moment_D": 0.0, "highest_filled_level_eV": -4.65, "orbital_gap_eV": 4.0, "zero_point_energy_kJ_per_mol": 640.9, "entropy_at_298_K_J_per_mol_K": 517, "strongest_harmonic_infrared_bands_[cm⁻¹,km/mol]": [[599, 210], [991, 456], [1292, 172], [2966, 762], [3002, 274]], "atoms_Å": "Ti 0.000 0.000 0.000; C 2.470 1.646 0.042; N 1.031 1.610 0.056; C 0.455 2.928 0.118; H 2.889 0.636 0.031; H 2.859 2.181 -0.837; H 2.869 2.151 0.934; H 0.750 3.463 1.033; H -0.637 2.882 0.096; H 0.770 3.545 -0.736; C -2.789 -0.985 0.243; N -1.807 -0.005 0.630; C -2.342 0.972 1.542; H -2.372 -1.697 -0.473; H -3.659 -0.514 -0.237; H -3.162 -1.555 1.107; H -2.731 0.500 2.455; H -1.574 1.685 1.849; H -3.170 1.542 1.092; C 1.922 -1.640 -1.560; N 0.781 -1.607 -0.683; C 0.298 -2.927 -0.370; H 1.687 -2.147 -2.507; H 2.773 -2.170 -1.108; H 2.254 -0.629 -1.811; H -0.545 -2.882 0.324; H -0.036 -3.466 -1.269; H 1.077 -3.539 0.106"}}, {"species": "NMe2", "name": "dimethylaminyl radical", "formula": "C2H6N", "smiles": "C[N]C", "spin": "doublet", "⟨S²⟩_in_ωB97M-V": 0.754}], "notes_on_the_results": {"doubts": ["ωB97M-V's reaction energy is 34 kJ/mol below CCSD(T)'s 361 (both electronic), so the main value is unsure."]}, "run_times": ["search over shapes, conformers and spins, with the learned potential OrbMol-v2, 3 runs (9 to 37 atoms): 11 to 570 s each on 4 vCPUs (AMD EPYC).", "PBE0-D3(BJ) relaxations and vibrations, in the DFT code, 2 runs (28 to 37 atoms): 239 to 271 s each on 16 vCPUs (AMD EPYC).", "single points in four functionals, with PBE0's charges and bond orders, in the DFT code, 2 runs (28 to 37 atoms): 185 to 211 s each on 16 vCPUs (AMD EPYC).", "PBE0-D3(BJ) relaxations and vibrations, in the DFT code (9 atoms): 16 s on 4 vCPUs (AMD EPYC).", "single points in four functionals, with PBE0's charges and bond orders, in the DFT code (9 atoms): 31 s on 4 vCPUs (AMD EPYC).", "CCSD(T) in a triple-zeta basis, and MP2 in a quadruple-zeta one, in the DFT code (37 atoms): 105 s on one H100.", "CCSD(T) in a triple-zeta basis, and MP2 in a quadruple-zeta one, in the DFT code (28 atoms): 116 s on one H200.", "CCSD(T) in a triple-zeta basis, and MP2 in a quadruple-zeta one, in the DFT code (9 atoms): 28 s on 8 vCPUs (AMD EPYC).", "PBE0-D3(BJ) single points of the two unrelaxed fragments, in the DFT code (28 atoms): 19 s on 8 vCPUs (AMD EPYC)."]}